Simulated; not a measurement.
{"what": "Modifying a surface, as before an etch: H replaced by Br, on Si(100)-(2×1), with one H on each dimer atom", "coverage": "8 exchanges in the cell, which is 6.8 per nm², or 1 for each (1×1) cell of the unreconstructed face", "series": "The coverage changes, through 1, 2, 4, 6 and 8 in the cell.", "method": "Plane-wave PAW DFT in our DFT code, with a smooth cutoff centred on 570 eV, a Γ-centred 3×3 mesh, a dipole correction, and Gaussian smearing of 0.02 eV, extrapolated to zero. Slabs and gases were relaxed in r²SCAN+rVV10. RPBE, rev-vdW-DF2 and HSE06 are single points on the r²SCAN+rVV10 structures and lattice, and of those only rev-vdW-DF2 has dispersion. The cell keeps the untreated lattice, so a modified layer can be strained. Energies have no zero-point, thermal or spin–orbit terms, and none is a barrier. Each slab's energy had a search for lower electronic states, spin-polarised ones included (a lighter one in HSE06). Each gas is the lowest of a few shapes, in each functional's own lowest spin, which needn't be the measured ground state.", "starting_surface": "H₂₄Si₅₆, over 118.2 Å². The slab was cut from the bulk crystal, with 7 atomic layers and an H-capped back. The lowest 2 layers and their H are held. This is the flat monohydride, whereas a wafer that was last cleaned in HF is rougher and richer in H.", "search": "Basin hopping with short anneals, on the learned potentials PET-MAD-XS and PET-MAD-S (1.6), which have no spin, tried 9,938 structures, with the added atoms on the surface, in its bonds and beneath it. The lowest structures on like materials, from other starting surfaces, at a lower coverage (repeated at other sites) and with other added elements were also tried here, first on a learned potential. The surface's own atoms could move, but none was added or lost beyond the exchange, which fixes only the net composition. A structure didn't count if a molecule had come off (but for a hydride that hydrogen bonds hold), if two like added atoms had bonded, if one lay among the held atoms, or if it stood over 6 Å above the starting top. DFT calculated 4 of them and relaxed 2, with PET-MAD-S choosing the optimiser's steps. The lowest in this cell needn't be the real surface's form, nor one that it can reach.", "known_errors": "This kind's check against measurements passed for structures, and missed for energies and levels. In r²SCAN+rVV10, 25 bond lengths of adatoms on metals, Si and Ge were off by a mean 1.3% (0.03 Å), and the commonest site was right in all 30 layers, though for I on Ni(100) the lowest structure was a rebuilt one, and not the measured overlayer. It overbound H, O, Cl and I on metals by a mean 12% of the bond to the free atom (0.41 eV in 14 cases, against a mark of 8%), and by 28% in the four with a halogen. On those 14, rev-vdW-DF2 erred by 12% and RPBE by 5%. They take the lowest calculated coverage, which can be below the measured one. In r²SCAN+rVV10, eight changes of a work function, ionisation energy or electron affinity were off by a mean 38% (0.51 eV, against a mark of 25%), and 11 of 12 measured signs were right. The largest error was 87% (2.6 eV), for O on diamond, where the search found a rebuilt layer that the real surface needn't have. No binding energy was checked on a semiconductor. Against nine measured enthalpies of reactions among main-group gases, the bare electronic energies were off by a mean 2% (0.16 eV) in r²SCAN+rVV10, 8% in RPBE, 5% in rev-vdW-DF2 and 2% in HSE06. Against four of tungsten's fluorides, which also lack spin–orbit coupling, r²SCAN+rVV10 overbound by a mean 7% (0.9 eV). Removal energies haven't been checked against measurements, and aren't etch rates. They can jump by several eV between coverages, with how well the hole heals. Of about 1,600 whose remaining atoms another calculation also reached, a fifth were over 10% lower with the rest in its lowest known form. RPBE's removal energies can be far below the others'. In one test each on Si, TiN and HfO₂, relaxing the slabs in RPBE at its own volume raised them by 1, 5 and 19% (up to 0.65 eV), which closed under a fifth of that difference. A second search, twice as hard and from another seed, ended over 0.05 eV a cell above or below the first in 3 of 78 plain overlayers, and in 33 of 76 rebuilt layers. Those 33 differed by a median 3% of the mean reaction energy (0.04 eV), and four by over 10%. On the same structures and one k-point, VASP differed from our DFT code by a mean 0.7% in both 173 reaction energies (0.01 eV) and 100 removal energies (0.03 eV).", "lowest_structure_in_r²SCAN+rVV10": "The added atoms lie on the surface, and break none of its back bonds.", "reaction_energies_eV (negative is downhill)": [{"reaction": "H(surface) + HBr(g) → Br(surface) + H₂(g)", "mean_from_the_starting_surface": {"r²SCAN+rVV10": -0.86, "RPBE": -0.56, "rev-vdW-DF2": -0.85, "HSE06": -0.62}, "methods_on_its_sign": "they agree", "mean_from_6_to_8_in_the_cell": {"r²SCAN+rVV10": -0.78, "RPBE": -0.4, "rev-vdW-DF2": -0.76, "HSE06": -0.51}}, {"reaction": "H(surface) + 1/2 Br₂(g) → Br(surface) + 1/2 H₂(g)", "mean_from_the_starting_surface": {"r²SCAN+rVV10": -1.38, "RPBE": -1.03, "rev-vdW-DF2": -1.29, "HSE06": -1.17}, "methods_on_its_sign": "they agree"}], "taking_off_an_atom": {"about": "The energy to take one atom of the surface into the gas, alone or with ligands from within 5 Å. PET-MAD-S ranked up to 12 unlike atoms that have enough within that reach, mostly with only their own and the nearest others, and DFT relaxed what the easiest of those left behind. That had no further search, so each value is an upper bound on its reaction's energy in this cell. A lone atom was taken from a modified site. Bonds and moves are net changes, since a like atom can drop into the hole. Only these products were tried.", "from_this_surface": [{"leaves_as": "SiBr(g)", "its_unpaired_electrons_in_r²SCAN+rVV10": 1, "energy_eV": {"r²SCAN+rVV10": 6.14, "RPBE": 4.77, "rev-vdW-DF2": 5.68, "HSE06": 5.77}, "methods_on_the_sign": "they agree", "bonds_cut": {"Si–Si": 3}, "its_ligands": "It had 1 of its 1 ligand already.", "atoms_tried": 2, "largest_move_of_the_rest_Å": 1.46}, {"leaves_as": "SiBr₂(g)", "its_unpaired_electrons_in_r²SCAN+rVV10": 0, "energy_eV": {"r²SCAN+rVV10": 5.6, "RPBE": 3.72, "rev-vdW-DF2": 4.81, "HSE06": 5.05}, "methods_on_the_sign": "they agree", "bonds_cut": {"Si–Si": 3, "Si–Br": 1}, "its_ligands": "It had 1 of its 2 ligands, and took 1 from other atoms.", "atoms_tried": 2, "largest_move_of_the_rest_Å": 0.43, "with_the_rest_in_its_lowest_known_form": {"about": "Another calculation reached a lower structure of the remaining atoms, from another starting surface on the same held atoms. Getting there from this one may take several hops, which weren't calculated.", "energy_eV": {"r²SCAN+rVV10": 5.49, "RPBE": 3.86, "rev-vdW-DF2": 4.7, "HSE06": 4.98}}}, {"leaves_as": "SiBr₄(g)", "its_unpaired_electrons_in_r²SCAN+rVV10": 0, "energy_eV": {"r²SCAN+rVV10": 6.25, "RPBE": 4.17, "rev-vdW-DF2": 5.65, "HSE06": 5.53}, "methods_on_the_sign": "they agree", "bonds_cut": {"Si–Si": 3, "Si–Br": 3}, "its_ligands": "It had 1 of its 4 ligands, and took 3 from other atoms.", "atoms_tried": 1, "largest_move_of_the_rest_Å": 0.58}], "from_the_starting_surface": [{"leaves_as": "SiH(g)", "its_unpaired_electrons_in_r²SCAN+rVV10": 1, "energy_eV": {"r²SCAN+rVV10": 6.92, "RPBE": 6.04, "rev-vdW-DF2": 6.48, "HSE06": 6.86}, "methods_on_the_sign": "they agree", "bonds_cut": {"Si–Si": 3}, "its_ligands": "It had 1 of its 1 ligand already.", "atoms_tried": 3, "largest_move_of_the_rest_Å": 1.04, "with_the_rest_in_its_lowest_known_form": {"about": "Another calculation reached a lower structure of the remaining atoms, by taking SiI off the surface with H replaced by I (1 in the cell). Getting there from this one may take several hops, which weren't calculated.", "energy_eV": {"r²SCAN+rVV10": 6.76, "RPBE": 5.9, "rev-vdW-DF2": 6.31, "HSE06": 6.73}}}]}, "the_modified_layer": {"about": "All in r²SCAN+rVV10, as means over each group. For the surface's own atoms, two numbers are the values before and after the modification. Bonds are judged by distance. A back bond joins two of the starting surface's atoms, other than H and terminal groups, and counts as broken once it's 25% longer or another atom has gone into it. ICOHP (more negative for a stronger covalent bond, and not a bond energy) and the bond order ICOBI come from our DFT code's own, still provisional projection, and compare only between bonds of the same elements. Bader's charges are left out where their basins are in doubt. Löwdin's depend on the projection, and show only trends.", "added_atoms": [{"atoms": "8 Br, bonded to 1 Si", "height_over_those_Å": 2.1, "Bader_charge_e": -0.68, "Löwdin_charge_e": -0.14, "Br–Si": {"length_Å": 2.221, "ICOHP_eV": -6.51, "ICOBI": 0.95}}], "lowest_and_highest_added_atom_over_the_starting_top_Å": [0.68, 0.7], "mean_distance_to_the_nearest_like_added_atom_Å": {"Br": 3.81}, "the_surface's_atoms": [{"atoms": "8 Si, bonded to 1 Br of the added atoms", "rise_Å": -0.01, "Bader_charge_e": [0.68, 0.64], "change_of_Löwdin_charge_e": 0.14, "back_bonds_an_atom": {"before": 3.0, "kept": 3.0}, "kept_back_bonds": {"to": "Si", "length_Å": [2.373, 2.374], "ICOHP_eV": [-5.35, -5.28], "ICOBI": [0.934, 0.878]}}], "broken_back_bonds_in_the_cell": 0}, "levels_eV": {"about": "The edges are the highest filled and lowest empty levels on the mesh, from the vacuum over the top face. The whole slab's are often states of its untreated back. They are a thin slab's, which may be surface states, and aren't the bulk's ionisation energy or electron affinity.", "edges": {"r²SCAN+rVV10": {"before": {"whole_slab": [-5.22, -3.77]}, "after": {"whole_slab": [-5.92, -4.67]}}, "HSE06": {"before": {"whole_slab": [-5.46, -3.59]}, "after": {"whole_slab": [-6.23, -4.54]}}}, "rise_of_the_vacuum_level_over_the_held_atoms'_potential": {"r²SCAN+rVV10": 0.84, "RPBE": 0.73, "rev-vdW-DF2": 0.76, "HSE06": 0.91}}, "other_structures": {"others_that_r²SCAN+rVV10_relaxed_to_within_0.01_to_0.2_eV_a_cell": 0}, "structure": {"about": "Relaxed in r²SCAN+rVV10, in Cartesian Å, and without its 52 deepest atoms.", "cell": [[10.872, 0.0, 0.0], [0.0, 10.872, 0.0], [0.0, 0.0, 30.0]], "added": ["Br 5.44 8.16 13.04", "Br 8.14 0.01 13.03", "Br 10.87 2.72 13.03", "Br 2.71 5.45 13.03", "Br 8.17 5.42 13.03", "Br 5.45 2.70 13.03", "Br 0.02 8.14 13.03", "Br 2.74 10.85 13.02"], "others": ["Si 5.94 7.65 10.94", "Si 3.22 4.93 10.93", "Si 8.66 10.37 10.93", "Si 0.51 2.21 10.93", "Si 7.65 5.94 10.93", "Si 4.93 3.22 10.93", "Si 10.37 8.66 10.93", "Si 2.21 0.50 10.93", "Si 6.86 9.45 9.73", "Si 4.14 6.73 9.73", "Si 1.43 4.01 9.72", "Si 9.58 1.29 9.72", "Si 6.73 4.14 9.72", "Si 9.45 6.86 9.72", "Si 4.01 1.43 9.72", "Si 1.29 9.58 9.72", "Si 0.00 5.43 8.48", "Si 8.15 2.72 8.48", "Si 5.44 10.87 8.47", "Si 2.72 8.15 8.47"]}, "run_times": ["r²SCAN+rVV10 relaxation of the starting surface in our DFT code, with other functionals' single points (80 atoms): 309 s on 16 vCPUs (AMD EPYC).", "r²SCAN+rVV10 relaxations of a gas in our DFT code, with other functionals' single points, 7 runs (2 to 5 atoms): 29 to 682 s each on 8 vCPUs (AMD EPYC, Intel Xeon).", "relaxations with the treatment undone, on the learned potential PET-MAD-S (1.6): 106 s on 16 vCPUs (AMD EPYC).", "r²SCAN+rVV10 relaxations of the surfaces that products leave behind, in our DFT code, with other functionals' single points, 3 runs (78 atoms): 731 to 4,439 s each on 16 vCPUs (AMD EPYC, Intel Xeon).", "HSE06 single points in our DFT code, from r²SCAN+rVV10's states, 2 runs (80 atoms): 49 to 69 s each on one H200.", "a look for atoms to remove, on the learned potential PET-MAD-S (1.6): 27 s on 16 vCPUs (AMD EPYC).", "basin hopping on the learned potentials PET-MAD-XS and PET-MAD-S (1.6), 2 runs (80 atoms): 1,008 to 2,180 s each on 16 vCPUs (AMD EPYC, Intel Xeon).", "r²SCAN+rVV10 relaxations of a coverage's candidates in our DFT code, with other functionals' single points (80 atoms): 447 s on 16 vCPUs (AMD EPYC).", "relaxations with a learned potential, and not DFT, 3 runs (80 atoms): 1 s each on one shared H100.", "HSE06 single points in our DFT code, from r²SCAN+rVV10's states (78 atoms): 31 s on one H100."]}